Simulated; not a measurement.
{"formula": "OsS2", "space_group": "Pa-3", "property": "an insulator's quasiparticle gap, with spin–orbit coupling", "method": {"name": "G₀W₀ with spin–orbit coupling, starting from the crystal as relaxed in r²SCAN", "program": "dft", "run_in": "G₀W₀ with spin–orbit coupling", "as_run": ["G₀W₀ from r²SCAN, by the DFT code, on the structure that r²SCAN relaxed in the DFT code, with the screening's full dependence on frequency and without phonons. Each band edge is then moved as spin–orbit coupling moves it in r²SCAN."], "by_quantity": ["band gap, least direct gap: G₀W₀ from r²SCAN, plus r²SCAN's shift by spin–orbit coupling"], "in_general": "One step of many-body perturbation theory corrects the band edges, usually r²SCAN's. With elements beyond Ni, each then moves as spin–orbit coupling moves it in r²SCAN. Excitons and phonons are left out. On 23 heavy-atom crystals it missed measured gaps by 0.2 eV on average and 0.9 at worst, mostly too wide. Beyond those, CsF's was 0.8 too narrow. Copper's filled d levels make gaps about 1 eV too narrow, probably partly because our basis is incomplete. The DFT code calculates the quasiparticle levels, and r²SCAN's with and without the coupling. Our own scripts extrapolate the first in plane waves and k-points, interpolate them onto the crystal's denser bands, and add the coupling's effect.", "caveats": ["No parameter was fitted to measurement, but r²SCAN is G₀W₀'s usual start here because it came nearest to measured gaps in tests, which may have included this crystal."]}, "notes": ["G₀W₀ from r²SCAN, by the DFT code, on the structure that r²SCAN relaxed in the DFT code, with the screening's full dependence on frequency and without phonons. Each band edge is then moved as spin–orbit coupling moves it in r²SCAN."], "caution": "Some of these results are doubtful; see the notes after them.", "values": {"band_gap_by_G₀W₀_plus_r²SCAN's_shift_by_spin–orbit_coupling_in_eV": 0.41, "least_direct_gap_by_G₀W₀_plus_r²SCAN's_shift_by_spin–orbit_coupling_in_eV": 0.58, "excess_of_the_least_direct_gap_over_the_band_gap_by_G₀W₀_plus_r²SCAN's_shift_by_spin–orbit_coupling_in_eV": 0.17}, "structure": {"cell": {"a": 5.638}, "sites": [["Os", "4a", 0, 0, 0], ["S", "8c", 0.385, 0.385, 0.385]], "relaxed_in": "r²SCAN", "starting_structure": "a measured one from the Crystallography Open Database"}, "notes_on_the_results": {"notes": ["Band gap in G₀W₀, with spin–orbit coupling: 0.41 eV, indirect, from X to Γ. The least direct gap is 0.58 eV, at Γ. Without the coupling the band gap is 0.47 eV. The steps and the error that follow are of that gap.", "In r²SCAN, G₀W₀'s two edge states lie 0.15 eV apart. With bare exact exchange in place of r²SCAN's exchange and correlation they would lie 5.4 eV apart, so screening takes back 4.9 eV. The quasiparticles' weights Z are 0.76 at the top and 0.79 at the bottom.", "Convergence: 54 k-points, with the screening and the empty bands cut off at 100 eV, give an unconverged 0.14 eV. Extrapolating the mesh, from 32 and 54 points, changes that by +0.01 eV. Extrapolating the basis, by runs with harder PAW files and cutoffs of up to 260 eV on a coarser mesh, and by a remainder that is fitted to higher cutoffs in small cells, changes it by +0.31 eV. The numerical error is about ±0.08 eV, mostly from the basis.", "So narrow a gap in r²SCAN screens too strongly, and one step of GW from it is unreliable. With the coupling, r²SCAN's least direct gap is 0.22 eV. Its bands are taken not to be inverted, since the states on the gap's two sides don't exchange their weights on the elements."], "on_the_method": {"caveats": ["So narrow a gap in r²SCAN screens too strongly, and one step of GW from it is unreliable.", "The numerical error is about ±0.08 eV, mostly from the basis."], "uncertainty_of_the_calculation": {"band gap": "0.08 eV"}}}, "run_times": {"this_calculation": ["G₀W₀@r²SCAN quasiparticle energies with their ground state, 6 runs (12 atoms): from 29 s (4 k-points, 494 bands, 105 eV screening cutoff) to 6.1 min (54 k-points, 463 bands, 100 eV screening cutoff) on 4 vCPUs, summing to 17 min.", "r²SCAN single point with band energies, 3 runs (12 atoms): from 4 s (128 k-points, bands at 8 k-points) to 5 s (5×5×5 k-mesh, bands at 8 k-points) on 4 vCPUs, summing to 14 s.", "r²SCAN+SOC single point with band energies (12 atoms, 5×5×5 k-mesh, with a search for the band edges over many further k-points): 6 s on one H100 GPU.", "r²SCAN+SOC single point with band energies (12 atoms, 5×5×5 k-mesh, bands at 8 k-points): 11 s on 16 vCPUs (AMD EPYC).", "Together these used 72 vCPU-minutes and 6 s of an H100."]}}